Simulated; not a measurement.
{"formula": "Y3Ir8In", "space_group": "R3m", "property": "electric field gradients and quadrupole couplings", "method": {"name": "r²SCAN", "program": "dft", "known_error": "These runs use's own PAW data, which differ from the ground state's."}, "notes": ["The gradients are for atoms at rest. Vzz is the tensor's principal value of largest size. A coupling is the size of eQVzz/h, for the isotope's tabulated quadrupole moment Q (Stone, IAEA, INDC(NDS)-0833, 2021). A site's number counts its element's sites in the structure's order.", "Spin–orbit coupling is left out, which can move the gradients at and beside Ir and In. In our tests it moved some heavy elements' by next to nothing, and Bi's in Bi₂Se₃ by over half."], "caution": "Some of these results are doubtful; see the notes after them.", "structure": {"cell": {"a": 5.31, "c": 26.023}, "sites": [["Y", "3a", 0, 0, 0], ["Y", "3a", 0, 0, 0.1276], ["Y", "3a", 0, 0, 0.5069], ["Ir", "3a", 0, 0, 0.3151], ["Ir", "3a", 0, 0, 0.8151], ["Ir", "9b", 0.167, 0.833, 0.3987], ["Ir", "9b", 0.1669, 0.8331, 0.8988], ["In", "3a", 0, 0, 0.6298]], "relaxed_in": "r²SCAN", "starting_structure": "a calculated one from the Alexandria database"}, "values": {"sites": {"Y1": {"Vzz_1e21_V_per_m2": 0.06, "asymmetry": 0.0}, "Y2": {"Vzz_1e21_V_per_m2": -0.21, "asymmetry": 0.0}, "Y3": {"Vzz_1e21_V_per_m2": 0.79, "asymmetry": 0.0}, "Ir1": {"Vzz_1e21_V_per_m2": -20.1, "asymmetry": 0.0, "Vzz_axis": "along c", "isotope": "191Ir", "quadrupole_coupling_size_MHz": 396, "highest_NQR_line_MHz": 198}, "Ir2": {"Vzz_1e21_V_per_m2": -21.2, "asymmetry": 0.0, "Vzz_axis": "along c", "isotope": "191Ir", "quadrupole_coupling_size_MHz": 419, "highest_NQR_line_MHz": 209}, "Ir3": {"Vzz_1e21_V_per_m2": -22.9, "asymmetry": 0.07, "Vzz_axis": "at 33° to its shortest bond (to Ir)", "isotope": "191Ir", "quadrupole_coupling_size_MHz": 451, "highest_NQR_line_MHz": 226}, "Ir4": {"Vzz_1e21_V_per_m2": -20.4, "asymmetry": 0.1, "Vzz_axis": "at 37° to its shortest bond (to Ir)", "isotope": "191Ir", "quadrupole_coupling_size_MHz": 403, "highest_NQR_line_MHz": 202}, "In": {"Vzz_1e21_V_per_m2": -0.94, "asymmetry": 0.0, "isotope": "115In", "quadrupole_coupling_size_MHz": 17.5, "highest_NQR_line_MHz": 2.91}}}, "ground_state": {"method": "r²SCAN", "program": "dft", "energy_above_hull_meV_per_atom": 32, "magnetic_order": "none"}, "notes_on_the_results": {"notes": ["By Löwdin's projections in the DFT code, Ir2's d orbitals hold 7.97 electrons, and dxy + dx²−y² − (dxz + dyz)/2 − dz² is +0.29, with z along the axis of Vzz; Ir3's d orbitals hold 7.99 electrons, and dxy + dx²−y² − (dxz + dyz)/2 − dz² is +0.27, with z along the axis of Vzz; Ir4's d orbitals hold 7.98 electrons, and dxy + dx²−y² − (dxz + dyz)/2 − dz² is +0.29, with z along the axis of Vzz. These counts move charge from anions to cations, so they compare only between sites with like neighbours, and to about 0.03 electron. A positive imbalance makes Vzz more positive, but uneven p orbitals, which aren't counted, often outweigh it.", "The gradient at Ir1, Ir2, Ir3 and Ir4 is less sure than the known error says.", "At Y1, Y2, Y3 and In, a coarser mesh of k-points may change the gradient by up to a quarter, or by 0.04 × 10²¹ V/m² where it is small."]}, "run_times": {"this_property": ["r²SCAN single point with electric field gradients (12 atoms, 864 k-points): 2.5 min on 4 vCPUs (Intel Xeon).", "r²SCAN single point with electric field gradients on a coarser k-mesh as a check (12 atoms, 500 k-points): 66 s on 4 vCPUs (Intel Xeon).", "r²SCAN single point (12 atoms, 500 k-points): 94 s on 4 vCPUs (Intel Xeon).", "Together these used 21 vCPU-minutes."]}}